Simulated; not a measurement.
{"step": "CH2CH* → CH2* + CH*", "face": "MnP-type RhSi(011)", "about": "Part of a network of reactions for the thermal atomic layer deposition of RhSi on itself. The slab was cut from the crystal at rev-vdW-DF2's lattice (a = 5.570, b = 3.107, c = 6.393 Å), and is 7.0 Å thick, with its lowest 50% of atoms held and Si outermost. In rev-vdW-DF2 it had the lowest surface energy of 38 endings of 9 low-index faces that aren't polar, each in its smallest cell, at chemical potentials midway between those of the film's equilibria with its two neighbouring solids. In rev-vdW-DF2's tests of this slab with Cl, CO and an adatom, a finer k-mesh than the energies' moved an energy of adsorption by up to 0.02 eV (1.2%), and more held layers by 0.05 eV (3.8%), where the percentages are of those energies' mean size. The film is taken to be this form of the crystal, though it may grow in another, or be amorphous.", "method": "Plane-wave PAW DFT in our DFT code. rev-vdW-DF2 made the structures and vibrations, from starts that learned potentials proposed, and r²SCAN+rVV10, optB88-vdW and RPBE are single points on those structures. optB88-vdW is close kin to rev-vdW-DF2, so their agreement shows little, and RPBE has no dispersion, so it binds large fragments too weakly. A star marks what is adsorbed. Each fragment is alone in its cell on a clean face, where a film that grows is crowded and rough. Energies are electronic, with no zero-point energy unless they say so. The slab is Rh48Si48, with its lowest 48 atoms held, in a cell of 1.58 nm² by 22.5 Å, with a dipole correction. Its k-mesh is 2×2 shifted for structures and 2×2 shifted for energies, which are extrapolated from a Gaussian smearing of 0.2 eV. Each energy had a search for lower electronic states. rev-vdW-DF2's also tested for a magnet, and the other methods have spin only where it found one. Wavenumbers are with the slab held still, so by the reduced mass the stretch of a bond to one of its atoms is too low, by up to about half where that atom is much the lighter. Reactants and products are each at their lowest found, and apart, from runs that aren't among those timed here. Atoms count as bonded within 1.22 times the sum of their covalent radii plus 0.1 Å, and hollows of different stacking aren't told apart.", "search": "The learned potential PET-MAD began 18 scans and 40 guesses with the bonds half made, and refined the lowest, which it also tried at 24 other places. Another learned potential climbed from 32 copies of the lowest tops. DFT tried 1 of the lowest paths, and a lower one may exist. Moves between sites and conformers are taken to be faster than the step. One calculator jumped between all these structures, which is the likely cause of any warning on its trajectory's energy.", "known_errors": ["Against 15 barriers of small molecules on Ru, Rh, Ir and NiAl, derived from measurements (three are those of functionals that match molecular beams, one of them RPBE), the mean absolute error was 0.41 eV (46% of the mean size) in rev-vdW-DF2, 0.50 (55%) in r²SCAN+rVV10, 0.35 (39%) in optB88-vdW and 0.16 (18%) in RPBE. On average rev-vdW-DF2 put the 7 from the gas 0.56 eV (77%) too low, the 5 splittings on the surface 0.29 eV (31%) too low and the 3 recombinations 0.28 eV (22%) too high. In rev-vdW-DF2, 29 differences between them of over 0.2 eV (0.87 on average) were 58% off, and 86% had the right sign. So rev-vdW-DF2 missed our pass mark (0.2 eV and 25%, with differences under 50% off and 85% right in sign). RPBE met it. Trends between faces are barely tested. No measured case had a halogen, a precursor or a large ligand, or was on Mo or a silicide.", "A random 162 steps were searched again on PET-MAD alone, about three times as hard and from another seed. In rev-vdW-DF2 its top was over 0.1 eV lower (about 14% of a typical barrier) in 24, and that much higher in 11. Only 10 of the lower ones were converged saddles that lead to the products, and those were at most 0.5 eV lower.", "As a test of the program alone, VASP made r²SCAN+rVV10 single points on the same structures for 1099 steps of smaller fragments without spin. Its barriers differed from our DFT code's by a mean 0.004 eV (0.6% of their mean size), and by at most 0.03."], "outcome": "The top is a saddle that was converged on DFT's forces, with a negative curvature along its mode. DFT relaxations from its two sides gave the structures before and after it. Those could stop at 0.05 eV/Å, so either may be a shelf and no true minimum.", "top_above_the_reactants_eV": {"rev-vdW-DF2": 1.56, "r²SCAN+rVV10": 1.6, "optB88-vdW": 1.67, "RPBE": 1.91, "range": "0.35 eV, 21% of their mean size (0.11 eV without RPBE)"}, "reaction_energy_eV": {"rev-vdW-DF2": 0.91, "r²SCAN+rVV10": 0.85, "optB88-vdW": 1.06, "RPBE": 1.18, "range": "0.33 eV, 33% of their mean size (0.21 eV without RPBE)", "signs": "agree"}, "rates": {"about": "By transition-state theory, at kT/h over the highest in free energy of the top and the two sides, with no tunnelling, diffusion or count of equivalent paths. Where two fragments meet, a constant is per site, and is to be multiplied by both coverages. The adsorbate's atoms vibrate harmonically on a rigid slab, with imaginary modes and those under 50 cm⁻¹ raised to that, which understates the entropy of what is loosely bound.", "°C": [200, 300, 400], "forward": {"rev-vdW-DF2_zero_point_change_to_the_top_eV": -0.07, "rev-vdW-DF2_prefactor_over_the_top_at_300_°C_per_s": "3.0e+11", "log10_rate_constant_per_s": {"rev-vdW-DF2": [-4.4, -1.6, 0.3], "r²SCAN+rVV10": [-4.9, -2.0, 0.0], "optB88-vdW": [-5.6, -2.6, -0.5], "RPBE": [-8.1, -4.7, -2.3], "range": [3.7, 3.1, 2.6], "range_without_RPBE": [1.2, 1.0, 0.8]}}, "backward": {"rev-vdW-DF2_zero_point_change_to_the_top_eV": 0.01, "rev-vdW-DF2_prefactor_over_the_top_at_300_°C_per_s": "3.9e+12", "log10_rate_constant_per_s": {"rev-vdW-DF2": [5.5, 6.8, 7.6], "r²SCAN+rVV10": [4.4, 5.8, 6.8], "optB88-vdW": [6.0, 7.1, 7.9], "RPBE": [4.7, 6.1, 7.1], "range": [1.6, 1.3, 1.1], "range_without_RPBE": [1.6, 1.3, 1.1]}}}, "in_rev-vdW-DF2": {"apart": {"CH2CH*": "C to 1 Si", "CH2*": "C to 1 Rh and 1 Si", "CH*": "C to 2 Rh and 2 Si"}, "along_the_path": {"before": {"eV_against_the_top_on_the_structures_mesh": -1.15, "parting_C1–C3_Å": 1.42, "bonded": "C to 1 Rh and 1 Si; C to 1 Rh"}, "top": {"eV_against_the_top_on_the_structures_mesh": 0.0, "parting_C1–C3_Å": 2.06, "bonded": "C to 2 Rh and 1 Si; C to 1 Rh and 1 Si"}, "after": {"eV_against_the_top_on_the_structures_mesh": -0.28, "parting_C1–C3_Å": 2.69, "bonded": "C to 2 Rh and 1 Si; C to 1 Rh and 1 Si"}}, "at_the_top": {"bonds_to_the_slab_Å": {"C1–Si(s)": [1.81], "C1–Rh(s)": [2.06, 2.39], "C3–Si(s)": [1.9], "C3–Rh(s)": [2.23]}, "own_bonds_Å": {"C1–H2": 1.09, "C3–H4": 1.1, "C3–H5": 1.09}, "bader_charge_e": -1.51, "bader_charges_e": {"C1": -0.96, "H2": 0.09, "C3": -0.76, "H4": 0.07, "H5": 0.05}, "work_function_eV": {"clean": 4.84, "with_it": 4.63}, "d_band_centre_of_the_bonded_atoms_when_clean_eV": -2.06, "largest_move_of_a_slab_atom_Å": 0.4, "wavenumbers_cm-1": "397i 246 303 440 518 633 686 732 839 885 929 1312 2976 3065 3069", "structure_Å": "C1 0.00 0.00 1.00; H2 -0.40 0.64 1.79; C3 -1.21 -1.62 1.36; H4 -0.42 -1.75 2.12; H5 -2.16 -1.28 1.78; Rh(s) -0.89 -0.81 -0.68; Rh(s) 0.64 1.69 -0.57; Si(s) 1.58 -0.57 0.32; Si(s) -1.14 -3.11 0.18"}}, "run_times": ["a search for a fragment's poses with the learned potential PET-MAD (101 atoms): 180 s on 16 vCPUs (AMD EPYC).", "a search for a step's saddles with the learned potential PET-MAD (101 atoms): 1,435 s on 16 vCPUs (Intel Xeon).", "rev-vdW-DF2 search for a saddle and its ends in our DFT code, with the learned potential PET-MAD choosing the steps (101 atoms): 1,119 s on 16 vCPUs (Intel Xeon).", "rev-vdW-DF2 relaxation of a slab in our DFT code (96 atoms): 34 s on 16 vCPUs (AMD EPYC).", "rev-vdW-DF2 single point on a slab in our DFT code, with a search for lower electronic states, 3 runs (96 to 101 atoms): 20 to 250 s each on 16 vCPUs (AMD EPYC).", "r²SCAN+rVV10 single point on a slab in our DFT code, with a search for lower electronic states, 2 runs (96 to 101 atoms): 98 to 170 s each on 16 vCPUs (AMD EPYC).", "optB88-vdW single point on a slab in our DFT code, with a search for lower electronic states, 2 runs (96 to 101 atoms): 34 to 38 s each on 16 vCPUs (AMD EPYC).", "RPBE single point on a slab in our DFT code, with a search for lower electronic states, 2 runs (96 to 101 atoms): 19 to 46 s each on 16 vCPUs (AMD EPYC).", "searches for saddles and their ends with a learned potential, and not DFT (101 atoms): 32 s on one shared H100.", "rev-vdW-DF2 force constants of an adsorbate by finite differences in our DFT code (101 atoms): 455 s on 16 vCPUs (AMD EPYC)."]}